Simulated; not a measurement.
{"formula": "In4SnSe8", "space_group": "R3m", "property": "refractive index and optical absorption", "method": {"name": "r²SCAN+rVV10 by independent particles, moved to HSE06's gap, without excitons, local fields, phonons or spin–orbit coupling", "program": "dft", "known_error": "In our tests on 54 crystals with direct gaps over 1.2 eV, it missed the refractive index measured below the gap by 3% on average, while Abbe numbers were about a quarter too high, and absorption near the edge was often only half the measured."}, "caution": "Some of these results are doubtful; see the notes after them.", "values": {"refractive_index_at_long_wavelengths": 2.94, "electronic_permittivity": 8.62, "refractive_index_at_589_nm": 3.12, "refractive_index_at_589_nm_by_polarisation": {"across c": 3.1, "along c": 3.16}, "birefringence_at_long_wavelengths": 0.027, "birefringence_at_589_nm": 0.06, "abbe_number": null, "onset_of_direct_absorption_at_1_per_μm_eV": 0.84, "onset_above_band_gap_eV": 0.37, "onset_of_direct_absorption_at_10_per_μm_eV": 2.57, "direct_absorption_at_589_nm_per_μm": 5.9, "efficiency_of_an_ideal_solar_cell_0.5_μm_thick_by_direct_absorption_percent": 10.0}, "structure": {"cell": {"a": 7.906, "c": 19.347}, "sites": [["In", "3a", 0, 0, 0], ["In", "9b", 0.152, 0.848, 0.4665], ["Sn", "3a", 0, 0, 0.6205], ["Se", "3a", 0, 0, 0.3804], ["Se", "3a", 0, 0, 0.8664], ["Se", "9b", 0.1546, 0.8454, 0.716], ["Se", "9b", 0.1677, 0.8323, 0.2166]], "relaxed_in": "r²SCAN+rVV10", "starting_structure": "a calculated one, made by putting other elements into a structure from the Materials Project or the Crystallography Open Database and relaxing it with the learned potential PET-OMat"}, "ground_state": {"method": "r²SCAN+rVV10", "program": "dft", "energy_above_hull_meV_per_atom": 12, "magnetic_order": "none"}, "notes_on_the_results": {"notes": ["Every transition is moved up by 0.35 eV, which makes the least direct gap 0.58 eV, as in HSE06. The band gap in HSE06 is 0.46 eV, and without phonons nothing is absorbed between the two.", "The transition across r²SCAN+rVV10's least direct gap, at Γ, is weak: its Kane energy 2|p|²/m is 0.88 eV, as a mean over polarisations (0.74 across c and 1.1 along c). That is summed over the 4 transitions within about 0.03 eV of the lowest. The first transition at that point whose mean Kane energy is 1 eV or more lies 0.33 eV higher.", "Some polarisation reaches 1 per μm at 0.82 eV, and at 0.97 eV all of them do, a spread of 0.15 eV. By axis, it is first reached at 0.82 eV across c and 0.97 eV along c.", "Up to 8 eV, the mean ε₂, smoothed by 0.1 eV, has a peak of 12 at 5.5 eV.", "Light of 589 nm lies above the direct gap, so the index there is the real part of a complex one, which we haven't tested and which can change fast with the wavelength. The mean index rises by 0.1351 from 656 to 486 nm, for an Abbe number of 15.7, which doesn't count, since the crystal absorbs at or near those wavelengths.", "Sunlight (AM1.5G) offers 66.8 mA/cm² above the band gap of 0.46 eV, of which a film 500 nm thick on a mirror, with no reflection at its front, absorbs 53.0 by direct transitions. With only the radiative loss of a perfect absorber with that gap, a film's efficiency would be 10.0%. That is as uncertain as the absorption near the edge.", "The shift exceeds the gap that it corrects, so the strength of the absorption near the edge is uncertain.", "Spin–orbit coupling, which is left out, narrows the least direct gap by 0.13 eV, and may move the onsets by as much.", "The onsets share the error of HSE06's gap. In our tests on 27 semiconductors to which it gave under 1 eV, HSE06 missed the measured gap by 0.2 eV on average.", "The remaining notes are on the crystal's structure and ground state.", "In r²SCAN+rVV10, a gap as narrow as this crystal's is often half the real one, or less."]}, "run_times": {"this_property": ["HSE06 single point with band energies, 2 runs (13 atoms, 50 k-points): 86 s (bands at 4 k-points) and 1.9 min (bands at 3 k-points) on 16 vCPUs.", "r²SCAN+rVV10 single point with independent-particle optics (13 atoms, 98 k-points, 160 bands, k·p interpolation between the k-points): 67 s on 4 vCPUs (AMD EPYC).", "r²SCAN+rVV10 single point with independent-particle optics (13 atoms, 98 k-points, 1 k-point for the optics, 17 empty bands): 46 s on 4 vCPUs (AMD EPYC).", "Together these used 60 vCPU-minutes."]}}